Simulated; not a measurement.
{"formula": "CsPbFe2Cl8", "space_group": "P-1", "property": "band gap", "method": {"name": "HSE06, without phonons or spin–orbit coupling", "program": "The DFT code, with its own PAW data", "known_error": "In our tests on 44 magnetic insulators of 3d metals, HSE06 missed the measured gap, mostly an edge of absorption, by 0.7 eV on average, and was usually too wide."}, "notes": ["Spin–orbit coupling, which is left out, may narrow or close this gap.", "In our tests on 186 insulators with lead, it took 0.3 eV off the gap in the median, and up to 1.4.", "HSE06 can hold up moments and open a false gap in a compound that is really a metal, as many with one d electron or a mixed valence are.", "HSE06 with spin–orbit coupling isn't set up here for magnets.", "The remaining notes are on the crystal's structure and ground state.", "r²SCAN+U+rVV10 can choose the wrong magnetic order, or give one to a crystal that really has none.", "With a U, an order of the d orbitals can distort a crystal far more than it really does."], "caution": "The crystal's structure or ground state is in some doubt; see the notes after the results.", "values": {"band_gap_eV": 0.43, "gap_type": null, "least_direct_gap_eV": null, "band_gap_with_spin_orbit_eV": null, "sizes_of_the_largest_moments_within_atomic_spheres_μB": {"Fe": 4.06, "Cl": 0.18}}, "structure": {"cell": {"a": 6.106, "b": 6.364, "c": 10.18, "alpha": 82.88, "beta": 81.07, "gamma": 72.28}, "sites": [["Cs", "1a", 0, 0, 0], ["Pb", "1b", 0, 0, 0.5], ["Fe", "2i", 0.4282, 0.4009, 0.2778], ["Cl", "2i", 0.1798, 0.6919, 0.7205], ["Cl", "2i", 0.2884, 0.7762, 0.2748], ["Cl", "2i", 0.299, 0.2753, 0.4848], ["Cl", "2i", 0.3787, 0.2829, 0.0914]], "relaxed_in": "r²SCAN+U+rVV10 (U = 2.5 eV on Fe)", "starting_structure": "a calculated one from the Alexandria database"}, "ground_state": {"method": "r²SCAN+U+rVV10", "program": "dft", "energy_above_hull_meV_per_atom": 102, "band_gap_eV": 0.0, "band_gap_with_spin_orbit_eV": 0.0, "magnetic_order": "ferromagnetic", "kind_of_order_is_decided_in_this_method": false}, "notes_on_the_results": {"notes": ["By itself the majority spin has a gap of 4.87 eV, and the minority spin one of 0.43.", "The band edges were sought over the whole zone, but the least direct gap wasn't.", "HSE06's state is the lowest that the DFT code found in a search among other orbitals, spin states and valences, in the ground state's cell and magnetic order.", "It lies 3.8 meV per atom below the state that HSE06 reaches without a search, which has no gap.", "Atoms of Fe whose moments are alike in size in r²SCAN+U+rVV10, at about 3.71 μB, have from 3.55 to 4.06 μB in it.", "Its electrons have less symmetry than the structure, which wasn't relaxed in that state.", "A distortion would probably widen the gap.", "The search can miss a lower state, and doesn't try orders of the charges or orbitals that need a larger cell.", "The gap is from a k-mesh of 48 points, and changes by under 1% on one of 144.", "The remaining notes are on the crystal's structure and ground state.", "The crystal's relaxation began in space group C2/m with 12 atoms in the primitive cell, and didn't keep that symmetry.", "The magnetic order is undecided, since an order that lay near or below parallel spins in rougher runs has no final run on this structure.", "The ground state's Fermi level lies about 0.2 eV above a gap of about 1.1 eV, with 1 electron between them for every 12 atoms, and about 0.1 eV below a gap of about 1.5 eV, with 1 hole between them for every 12 atoms.", "The crystal comes out as a metal with its U, which suits insulators: a U favours moments, and an order of charges or orbitals that would open a gap can be missed."]}, "run_times": {"this_property": ["HSE06 single point (12 atoms, 48 k-points, spin-polarised): 84 s on 16 vCPUs (Intel Xeon).", "HSE06 search for a lower state of the electrons (12 atoms, 48 k-points, spin-polarised): 13 min on 16 vCPUs (Intel Xeon).", "HSE06 single point with a search for the band edges (12 atoms, 48 k-points, spin-polarised): 69 s on 16 vCPUs (Intel Xeon).", "HSE06 single point with a search for the band edges, on a denser k-mesh (12 atoms, 144 k-points, spin-polarised): 3.1 min on 16 vCPUs (Intel Xeon).", "Together these used 5.0 vCPU-hours."]}}